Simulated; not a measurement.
{"formula": "LaMg2Ni2", "space_group": "I4/mmm", "property": "orbital make-up of the electronic states", "method": {"name": "r²SCAN, with Löwdin's projections of the states", "program": "our DFT code", "known_error": "In our tests on 61 crystals, our DFT code and VASP agreed within 0.05 eV on a centre and 1 point on a share nine times in ten, but another choice of orbitals often changes a share by 10 to 60% of itself, and typically moves a centre by 0.1 eV, or by 0.3 for an early metal's d and 0.7 for a metal's p."}, "notes": ["Our DFT code projects the states on free atoms' orbitals, made orthogonal by Löwdin's method, and our own script averages over energy, so counts and shares are approximate.", "A shell's centre is the mean energy of the middle 80% of its filled states, over all its element's atoms, and its marks are the means around their 10% and 90% points. Its count includes its share of the bonds, so a formally empty shell has one too.", "Energies are from the Fermi level, and states are counted down to −12 eV, or −17 for La 5d. A shell may have gaps between its marks, so its centre is a mean and needn't be a level. Weight in a distant band can pull a mark far out, and the centre too.", "Densities of states are of both spins, and are converged to about 5%, except beside narrow peaks and in dips. Those at the Fermi level are averaged over about 0.1 eV, so beside a steep edge they take in its tail.", "The rest of the states lies in shells that aren't named, such as most elements' outer s, or in no orbital, as between the atoms. Most metals' empty p shells aren't projected on, so their neighbours' counts and shares take in part of that weight.", "The d shell of La is wide enough to take in part of the neighbours' states, so its weight in the filled states and at the Fermi level can be too high.", "The f shell of La is empty in the free atom, so its count is mixed in from other states, and its weight in the filled states and at the Fermi level depends much on the projection."], "values": {"filled_shells": {"La 5d": {"electrons_per_atom": 2.5, "centre_eV": -2.22, "lower_mark_eV": -4.2, "upper_mark_eV": -0.4}, "La 4f": {"electrons_per_atom": 0.2, "centre_eV": -1.54, "lower_mark_eV": -2.6, "upper_mark_eV": -0.3}, "Ni 3d": {"electrons_per_atom": 9.0, "centre_eV": -1.69, "lower_mark_eV": -2.4, "upper_mark_eV": -1.0}}, "states_at_the_fermi_level_per_eV_per_atom": 0.59, "mean_states_per_eV_per_atom_in_ranges_from_the_fermi_level": {"−1.5 to 0 eV": 1.24, "−0.3 to 0 eV": 0.61, "0 to 0.3 eV": 0.6, "0 to 1.5 eV": 0.75}, "shares_at_the_fermi_level_percent": {"Ni 3d": 31, "La 5d": 29, "La 4f": 3, "the rest": 38}, "states_at_the_fermi_level_per_eV_per_atom_of_its_element": {"La 5d": 0.84, "La 4f": 0.081, "Ni 3d": 0.45}}, "structure": {"cell": {"a": 4.078, "c": 11.72}, "sites": [["La", "2a", 0, 0, 0], ["Mg", "4d", 0, 0.5, 0.25], ["Ni", "4e", 0, 0, 0.4]], "relaxed_in": "r²SCAN", "starting_structure": "a calculated one from the Alexandria database"}, "ground_state": {"method": "r²SCAN", "program": "our DFT code", "energy_above_hull_meV_per_atom": 46, "magnetic_order": "none"}, "notes_on_the_results": {"notes": ["Within 1.5 eV of the Fermi level the density of states, per eV and atom and averaged over about 0.1 eV, is highest (3.69) at −1.20 eV. It stays above half of that from −1.93 to −1.07 eV, which reaches beyond those 1.5 eV. Within 1.5 eV of the Fermi level it is lowest (0.49) at −0.50 eV.", "The remaining notes are on the crystal's structure and ground state.", "Another structure of this formula, one from Alexandria in space group C2/m, lies 34 meV per atom below the crystal."]}, "run_times": {"this_property": ["Our DFT code, r²SCAN single point with density of states (5 atoms, 9×9×9 k-mesh, 17×17×17 k-mesh for the density of states): 57 s on 4 vCPUs (Intel Xeon)."]}}